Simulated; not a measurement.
{"formula": "NaNpO3", "space_group": "Cc", "property": "refractive index and optical absorption", "method": {"name": "r²SCAN by independent particles, moved to HSE06's gap, without excitons, local fields, phonons or spin–orbit coupling", "program": "dft", "known_error": "We have no test on magnets, and in our tests on 54 other crystals with direct gaps over 1.2 eV, it missed the refractive index measured below the gap by 3% on average."}, "notes": ["Spin–orbit coupling, which is left out, splits a partly filled f shell, and may change the gap and this spectrum markedly.", "The onsets share the error of HSE06's gap. We have no test on such magnets, and in our tests on four magnetic dioxides of actinides HSE06 missed the measured gap by 0.3 eV on average.", "Coordinates of k are in the reciprocal axes of the conventional cell.", "The remaining notes are on the crystal's structure and ground state.", "A partly filled 5f shell has several states in r²SCAN, and a calculation can end in one that is up to 0.1 eV per atom above the lowest, with another gap and another ranking of the magnetic orders. An order of the 5f electrons can distort a crystal far more here than it really does: in our tests it strained a cubic one by 3.5%.", "The ground state's moments on neptunium are the spins alone, without the orbital moments that spin–orbit coupling brings. The real moments on neptunium, and their order, may be quite different, or they may vanish.", "r²SCAN puts the filled 5f levels of neptunium too high and the empty ones too low, so the real gap may be much wider than r²SCAN's, as it was by 1.5 to 2 eV in our tests of three dioxides.", "With spin–orbit coupling a gap in r²SCAN is usually too narrow, so it needn't be nearer the real one than the gap without.", "r²SCAN can choose the wrong magnetic order, or give one to a crystal that really has none."], "caution": "Some of these results are doubtful; see the notes after them.", "values": {"refractive_index_at_long_wavelengths": 2.08, "electronic_permittivity": 4.32, "refractive_index_at_589_nm": 2.17, "refractive_index_at_589_nm_by_polarisation": {"at 11° from c": 2.11, "along b": 2.18, "at 46° from a": 2.23}, "birefringence_at_long_wavelengths": 0.099, "birefringence_at_589_nm": 0.113, "abbe_number": 12, "onset_of_direct_absorption_at_1_per_μm_eV": 3.03, "onset_above_band_gap_eV": 0.17, "onset_of_direct_absorption_at_10_per_μm_eV": 3.29, "direct_absorption_at_589_nm_per_μm": 0, "efficiency_of_an_ideal_solar_cell_0.5_μm_thick_by_direct_absorption_percent": 4.1}, "structure": {"cell": {"a": 10.139, "b": 5.716, "c": 6.022, "beta": 124.98}, "sites": [["Na", "4a", 0, 0.2499, 0], ["Np", "4a", 0.2288, 0.25, 0.681], ["O", "4a", 0.1744, 0.0283, 0.9369], ["O", "4a", 0.273, 0.4598, 0.4034], ["O", "4a", 0.4792, 0.1545, 0.9156]], "relaxed_in": "r²SCAN", "starting_structure": "a calculated one, made by putting other elements into a structure from the Materials Project or the Crystallography Open Database and relaxing it with the learned potential PET-OMat"}, "ground_state": {"method": "r²SCAN", "program": "dft", "energy_above_hull_meV_per_atom": 51, "magnetic_order": "ferromagnetic", "kind_of_order_is_decided_in_this_method": false}, "notes_on_the_results": {"notes": ["Every transition is moved up by 1.96 eV, which makes the least direct gap 2.94 eV, as in HSE06. The band gap in HSE06 is 2.87 eV, and without phonons nothing is absorbed between the two.", "The transition across r²SCAN's least direct gap, at the zone-boundary point k = (1, 0, 0), is forbidden or nearly so: its Kane energy 2|p|²/m is under 0.01 eV. No transition at that point up to 3.0 eV higher has a mean Kane energy of 1 eV.", "The polarisations' onsets lie close together: their spread, from where one reaches 1 per μm to where all do, is 0.03 eV.", "Up to 10 eV, the mean ε₂, smoothed by 0.1 eV, has peaks of 2.6 at 3.8 eV and 5.3 at 8.4 eV.", "Sunlight (AM1.5G) offers 2.6 mA/cm² above the band gap of 2.87 eV, of which a film 500 nm thick on a mirror, with no reflection at its front, absorbs 1.7 by direct transitions. With only the radiative loss of a perfect absorber with that gap, a film's efficiency would be 4.1%. That is as uncertain as the absorption near the edge.", "The shift exceeds the gap that it corrects, so the strength of the absorption near the edge is uncertain. Where that absorption is strong, the index is uncertain too, even at long wavelengths. In a magnet one shift for all transitions is crude, and those within an ion's own shell, which colour many such crystals, are missing. With Np, spin–orbit coupling could lower the edge by anything from almost nothing to about 1.2 eV, and no value from this spectrum is corrected for that. If p, d or f levels of Np form a band edge, spin–orbit coupling mixes them, which can brighten a weak or forbidden transition, though not one that parity forbids. r²SCAN misplaces the f levels of Np, so the transitions from or to them are unreliable.", "The remaining notes are on the crystal's structure and ground state.", "The crystal's relaxation began in space group R3c with 10 atoms in the primitive cell, and didn't keep that symmetry.", "Another structure of this formula, one built by analogy with a form of NaUO₃, in space group Pnma, lies 7 meV per atom below the crystal.", "The magnetic order is undecided, since an order that lay near or below parallel spins in rougher runs has no final run on this structure."]}, "run_times": {"this_property": ["HSE06 single point with band energies, 2 runs (10 atoms, 48 k-points, bands at 3 k-points, spin-polarised): 4.1 to 4.2 min each on 16 vCPUs (Intel Xeon).", "PBEsol+U single point, 2 runs (10 atoms, 16 k-points, spin-polarised): 14 to 73 s each on 4 vCPUs (Intel Xeon).", "PBEsol+U search for the lowest filling of the orbitals (10 atoms, 16 k-points, spin-polarised, light settings): 1.8 min on 4 vCPUs (Intel Xeon).", "r²SCAN single point with independent-particle optics, 2 runs (10 atoms, 288 k-points, spin-polarised): 2.1 min (1 k-point for the optics, 38 empty bands) and 7.1 min (55 empty bands, k·p interpolation between the k-points) on 16 vCPUs (Intel Xeon).", "Together these used 4.9 vCPU-hours."]}}